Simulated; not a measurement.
{"series": "Ions by the loss of F from TaF2X, in the gas", "what_changes": "the ligand X", "about": "These values are gathered from the members' own records, and the series may have further members that aren't given here. A pair of members is compared in the methods that have both. The methods disagree on it if two put it in opposite orders, each by more than any stated margin, and it's otherwise too close to tell if one is within that margin. Signs are counted likewise. A percentage is null where the mean size is within the margin. Agreement between methods doesn't show that they're right.", "quantities": [{"quantity": "the threshold at 0 K of dissociative attachment, with the electron on what is lost, in eV", "methods_and_checks": ["A threshold is the least energy that an electron has to bring for the parts at rest, with no barrier or resonance calculated, and a negative one means that the step gives out energy. Single points in PySCF, in a triple-zeta basis with diffuse functions (quadruple zeta for CCSD(T)), on ωB97X-D3(BJ) structures, with a shared spin–orbit shift and, unless the value is vertical, zero-point energy. A member may never have been made. Each ion has the lowest form that any start reached. Other isomers weren't searched for, and may lie lower. Thresholds of attachment aren't checked against measurements."], "members": [{"member": "e⁻ + TaHF2 → TaHF + F⁻ (X = H)", "note": "The singlet of TaHF2 lies too close to its triplet to be sure of its spin. The doublet of TaHF lies too close to its quartet to be sure of its spin.", "ωB97M-V": 3.6, "PBE0-D3(BJ)": 3.57, "r²SCAN-D4": 3.7, "B2GP-PLYP-D3(BJ)": 3.62, "CCSD(T)": 3.59}, {"member": "e⁻ + TaF3 → TaF2 + F⁻ (X = F)", "note": "The methods disagree on the spin of TaF2: the doublet is lower in ωB97M-V, by up to 0.05 eV. The relaxed TaF2 is taken as the quartet in every method.", "ωB97M-V": 3.37, "PBE0-D3(BJ)": 3.1, "r²SCAN-D4": 3.19, "B2GP-PLYP-D3(BJ)": 3.25, "CCSD(T)": 3.25}, {"member": "e⁻ + TaF2(NH2) → TaF(NH2) + F⁻ (X = NH2, amido)", "note": "The methods disagree on the spin of TaF(NH2): the quartet is lower in PBE0-D3(BJ), by up to 0.08 eV. The relaxed TaF(NH2) is taken as the doublet in every method. In the reference determinant of B2GP-PLYP-D3(BJ), TaF(NH2) is a mixture of spins (⟨S²⟩ is 1.31, against 0.75 for a pure doublet), which makes B2GP-PLYP-D3(BJ) less sure.", "ωB97M-V": 3.19, "PBE0-D3(BJ)": 3.2, "r²SCAN-D4": 3.22, "B2GP-PLYP-D3(BJ)": 3.26, "CCSD(T)": 3.22}, {"member": "e⁻ + TaF2(OH) → TaF(OH) + F⁻ (X = OH, hydroxo)", "note": "The methods disagree on the spin of TaF(OH): the doublet is lower in ωB97M-V, by up to 0.16 eV. The relaxed TaF(OH) is taken as the quartet in every method.", "ωB97M-V": 3.44, "PBE0-D3(BJ)": 3.15, "r²SCAN-D4": 3.23, "B2GP-PLYP-D3(BJ)": 3.32, "CCSD(T)": 3.32}], "agreement": {"margin": 0.05, "all methods": {"on_each_member's_sign": {"agree": 4, "disagree": 0}, "on_each_pair's_order": {"agree": 3, "disagree": 1, "too_close_to_tell": 2}}, "PBE0-D3(BJ) against ωB97M-V": {"on_each_member's_sign": {"agree": 4, "disagree": 0}, "on_each_pair's_order": {"agree": 3, "disagree": 1, "too_close_to_tell": 2}, "mean_difference": -0.145, "mean_absolute_difference_as_percent_of_the_mean_size": 4.4, "mean_absolute_difference_in_changes_between_members_as_percent_of_their_mean_size": 87.7}, "r²SCAN-D4 against ωB97M-V": {"on_each_member's_sign": {"agree": 4, "disagree": 0}, "on_each_pair's_order": {"agree": 3, "disagree": 0, "too_close_to_tell": 3}, "mean_difference": -0.065, "mean_absolute_difference_as_percent_of_the_mean_size": 3.8, "mean_absolute_difference_in_changes_between_members_as_percent_of_their_mean_size": 87.7}, "B2GP-PLYP-D3(BJ) against ωB97M-V": {"on_each_member's_sign": {"agree": 4, "disagree": 0}, "on_each_pair's_order": {"agree": 5, "disagree": 0, "too_close_to_tell": 1}, "mean_difference": -0.0375, "mean_absolute_difference_as_percent_of_the_mean_size": 2.4, "mean_absolute_difference_in_changes_between_members_as_percent_of_their_mean_size": 54.6}, "CCSD(T) against ωB97M-V": {"on_each_member's_sign": {"agree": 4, "disagree": 0}, "on_each_pair's_order": {"agree": 5, "disagree": 0, "too_close_to_tell": 1}, "mean_difference": -0.055, "mean_absolute_difference_as_percent_of_the_mean_size": 2.1, "mean_absolute_difference_in_changes_between_members_as_percent_of_their_mean_size": 43.1}}}, {"quantity": "the threshold at 0 K of dissociative ionisation, in eV", "methods_and_checks": ["A threshold is the least energy that an electron has to bring for the parts at rest, with no barrier or resonance calculated, and a negative one means that the step gives out energy. Single points in PySCF, in a triple-zeta basis with diffuse functions (quadruple zeta for CCSD(T)), on ωB97X-D3(BJ) structures, with a shared spin–orbit shift and, unless the value is vertical, zero-point energy. A member may never have been made. Each ion has the lowest form that any start reached. Other isomers weren't searched for, and may lie lower. The check that follows covers only the members that are marked as within it. On 16 measured thresholds of dissociative ionisation (of halomethanes, three hydrides and three carbonyls), ωB97M-V is off by a mean of 0.25 eV (2.1%), which passes the limit of 3% that was set beforehand, as do its trends."], "members": [{"member": "e⁻ + TaHF2 → TaHF⁺ + F + 2 e⁻ (X = H)", "note": "The singlet of TaHF2 lies too close to its triplet to be sure of its spin.", "ωB97M-V": 14.45, "PBE0-D3(BJ)": 14.39, "r²SCAN-D4": 14.55, "B2GP-PLYP-D3(BJ)": 14.47, "CCSD(T)": 14.5}, {"member": "e⁻ + TaF3 → TaF2⁺ + F + 2 e⁻ (X = F)", "ωB97M-V": 14.69, "PBE0-D3(BJ)": 14.42, "r²SCAN-D4": 14.5, "B2GP-PLYP-D3(BJ)": 14.64, "CCSD(T)": 14.71}, {"member": "e⁻ + TaF2(NH2) → TaF(NH2)⁺ + F + 2 e⁻ (X = NH2, amido)", "note": "The singlet of TaF(NH2)⁺ lies too close to its triplet to be sure of its spin.", "ωB97M-V": 13.85, "PBE0-D3(BJ)": 13.54, "r²SCAN-D4": 13.63, "B2GP-PLYP-D3(BJ)": 13.79, "CCSD(T)": 13.89}, {"member": "e⁻ + TaF2(OH) → TaF(OH)⁺ + F + 2 e⁻ (X = OH, hydroxo)", "ωB97M-V": 14.04, "PBE0-D3(BJ)": 13.74, "r²SCAN-D4": 13.83, "B2GP-PLYP-D3(BJ)": 13.97, "CCSD(T)": 14.05}], "agreement": {"margin": 0.05, "all methods": {"on_each_member's_sign": {"agree": 4, "disagree": 0}, "on_each_pair's_order": {"agree": 5, "disagree": 0, "too_close_to_tell": 1}}, "PBE0-D3(BJ) against ωB97M-V": {"on_each_member's_sign": {"agree": 4, "disagree": 0}, "on_each_pair's_order": {"agree": 5, "disagree": 0, "too_close_to_tell": 1}, "mean_difference": -0.235, "mean_absolute_difference_as_percent_of_the_mean_size": 1.6, "mean_absolute_difference_in_changes_between_members_as_percent_of_their_mean_size": 26.6}, "r²SCAN-D4 against ωB97M-V": {"on_each_member's_sign": {"agree": 4, "disagree": 0}, "on_each_pair's_order": {"agree": 5, "disagree": 0, "too_close_to_tell": 1}, "mean_difference": -0.13, "mean_absolute_difference_as_percent_of_the_mean_size": 1.3, "mean_absolute_difference_in_changes_between_members_as_percent_of_their_mean_size": 33.4}, "B2GP-PLYP-D3(BJ) against ωB97M-V": {"on_each_member's_sign": {"agree": 4, "disagree": 0}, "on_each_pair's_order": {"agree": 6, "disagree": 0}, "mean_difference": -0.04, "mean_absolute_difference_as_percent_of_the_mean_size": 0.4, "mean_absolute_difference_in_changes_between_members_as_percent_of_their_mean_size": 9.6}, "CCSD(T) against ωB97M-V": {"on_each_member's_sign": {"agree": 4, "disagree": 0}, "on_each_pair's_order": {"agree": 6, "disagree": 0}, "mean_difference": 0.03, "mean_absolute_difference_as_percent_of_the_mean_size": 0.2, "mean_absolute_difference_in_changes_between_members_as_percent_of_their_mean_size": 4.8}}}, {"quantity": "the threshold at 0 K of dissociative attachment, with the electron on what remains, in eV", "methods_and_checks": ["A threshold is the least energy that an electron has to bring for the parts at rest, with no barrier or resonance calculated, and a negative one means that the step gives out energy. Single points in PySCF, in a triple-zeta basis with diffuse functions (quadruple zeta for CCSD(T)), on ωB97X-D3(BJ) structures, with a shared spin–orbit shift and, unless the value is vertical, zero-point energy. A member may never have been made. Each ion has the lowest form that any start reached. Other isomers weren't searched for, and may lie lower. Thresholds of attachment aren't checked against measurements."], "members": [{"member": "e⁻ + TaHF2 → TaHF⁻ + F (X = H)", "note": "The singlet of TaHF2 lies too close to its triplet to be sure of its spin. In the reference determinant of B2GP-PLYP-D3(BJ), TaHF⁻ is a mixture of spins (⟨S²⟩ is 2.18, against 2.00 for a pure triplet), which makes B2GP-PLYP-D3(BJ) less sure.", "ωB97M-V": 5.76, "PBE0-D3(BJ)": 5.85, "r²SCAN-D4": 6.12, "B2GP-PLYP-D3(BJ)": 5.9, "CCSD(T)": 5.72}, {"member": "e⁻ + TaF3 → TaF2⁻ + F (X = F)", "note": "The methods disagree on the spin of TaF2⁻: the singlet is lower in r²SCAN-D4, by up to 0.10 eV. The relaxed TaF2⁻ is taken as the triplet in every method.", "ωB97M-V": 5.19, "PBE0-D3(BJ)": 5.11, "r²SCAN-D4": 5.4, "B2GP-PLYP-D3(BJ)": 5.22, "CCSD(T)": 5.14}, {"member": "e⁻ + TaF2(NH2) → TaF(NH2)⁻ + F (X = NH2, amido)", "note": "The methods disagree on the spin of TaF(NH2)⁻: the singlet is lower in r²SCAN-D4, by up to 0.06 eV. The relaxed TaF(NH2)⁻ is taken as the triplet in every method.", "ωB97M-V": 5.82, "PBE0-D3(BJ)": 5.74, "r²SCAN-D4": 6.01, "B2GP-PLYP-D3(BJ)": 5.88, "CCSD(T)": 5.76}, {"member": "e⁻ + TaF2(OH) → TaF(OH)⁻ + F (X = OH, hydroxo)", "note": "The methods disagree on the spin of TaF(OH)⁻: the singlet is lower in r²SCAN-D4, by up to 0.08 eV. The relaxed TaF(OH)⁻ is taken as the triplet in every method.", "ωB97M-V": 5.63, "PBE0-D3(BJ)": 5.53, "r²SCAN-D4": 5.79, "B2GP-PLYP-D3(BJ)": 5.67, "CCSD(T)": 5.57}], "agreement": {"margin": 0.05, "all methods": {"on_each_member's_sign": {"agree": 4, "disagree": 0}, "on_each_pair's_order": {"agree": 5, "disagree": 1}}, "PBE0-D3(BJ) against ωB97M-V": {"on_each_member's_sign": {"agree": 4, "disagree": 0}, "on_each_pair's_order": {"agree": 5, "disagree": 1}, "mean_difference": -0.0425, "mean_absolute_difference_as_percent_of_the_mean_size": 1.6, "mean_absolute_difference_in_changes_between_members_as_percent_of_their_mean_size": 28.2}, "r²SCAN-D4 against ωB97M-V": {"on_each_member's_sign": {"agree": 4, "disagree": 0}, "on_each_pair's_order": {"agree": 5, "disagree": 1}, "mean_difference": 0.23, "mean_absolute_difference_as_percent_of_the_mean_size": 4.1, "mean_absolute_difference_in_changes_between_members_as_percent_of_their_mean_size": 30.7}, "B2GP-PLYP-D3(BJ) against ωB97M-V": {"on_each_member's_sign": {"agree": 4, "disagree": 0}, "on_each_pair's_order": {"agree": 5, "disagree": 0, "too_close_to_tell": 1}, "mean_difference": 0.0675, "mean_absolute_difference_as_percent_of_the_mean_size": 1.2, "mean_absolute_difference_in_changes_between_members_as_percent_of_their_mean_size": 17.3}, "CCSD(T) against ωB97M-V": {"on_each_member's_sign": {"agree": 4, "disagree": 0}, "on_each_pair's_order": {"agree": 5, "disagree": 0, "too_close_to_tell": 1}, "mean_difference": -0.0525, "mean_absolute_difference_as_percent_of_the_mean_size": 0.9, "mean_absolute_difference_in_changes_between_members_as_percent_of_their_mean_size": 3.5}}}]}